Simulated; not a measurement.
{"formula": "RbK2Sn2Cl7", "space_group": "Imm2", "property": "relaxed structure and formation energy", "method": {"name": "r²SCAN+rVV10", "program": "dft"}, "notes": ["A learned potential took the relaxation's first steps, and DFT finished it. No distortion of lower symmetry was looked for, except any that an order of spins or orbitals brings, so the crystal may be unstable against one.", "The values with spin–orbit coupling rest on a further run, with no atom moved. All the others leave it out.", "The hull is built from a list of measured and predicted phases of these elements, in the same method. Most of those were relaxed by a learned potential and then loosely by DFT, which in a few left the potential's cell as it was.", "A label such as Cl1 counts that element's sites, in the structure's order.", "The formation energy is relative to bcc Rb, bcc K, grey Sn and Cl₂ molecules.", "Our list of phases has no other structure of this formula, so none was compared.", "The gap of a halide in r²SCAN+rVV10 is typically 25 to 35% too narrow, by our tests.", "With spin–orbit coupling a gap in r²SCAN+rVV10 is usually too narrow, so it needn't be nearer the real one than the gap without."], "caution": "Some of these results are doubtful; see the notes after them.", "structure": {"cell": {"a": 5.665, "b": 22.945, "c": 6.15}, "sites": [["Rb", "2a", 0, 0, 0], ["K", "4d", 0, 0.2714, 0.2773], ["Sn", "4d", 0, 0.3828, 0.8438], ["Cl", "2b", 0, 0.5, 0.8965], ["Cl", "4d", 0, 0.1225, 0.3138], ["Cl", "4d", 0, 0.2613, 0.7684], ["Cl", "4d", 0, 0.4028, 0.4413]], "relaxed_in": "r²SCAN+rVV10", "before_relaxation": {"source": "a calculated one from the Alexandria database", "space_group": "Imm2", "cell": {"a": 5.645, "b": 24.817, "c": 6.218}, "sites": [["Rb", "2a", 0, 0, 0], ["K", "4d", 0, 0.2775, 0.444], ["Sn", "4d", 0, 0.3909, 0.9159], ["Cl", "2b", 0, 0.5, 0.8296], ["Cl", "4d", 0, 0.1082, 0.3852], ["Cl", "4d", 0, 0.2725, 0.948], ["Cl", "4d", 0, 0.4034, 0.3271]]}}, "values": {"formation_energy_eV_per_atom": -1.719, "energy_above_hull_meV_per_atom": 64, "cohesive_energy_eV_per_atom": 3.28, "band_gap_eV": 2.57, "gap_is_direct": true, "least_direct_gap_eV": 2.57, "density_g_per_cm3": 2.7, "volume_Å3_per_atom": 33.31, "magnetic_order": "none", "formation_energy_with_spin_orbit_eV_per_atom": -1.714, "band_gap_with_spin_orbit_eV": 2.46, "least_direct_gap_with_spin_orbit_eV": 2.46, "dimensions_of_bonding": 3, "is_polar": true, "nearest_neighbours_Å": {"Sn–Cl": 2.52, "K–Cl": 2.93, "Rb–Cl": 3.41}, "neighbours": {"Rb": "8 Cl (2 at 3.41, 4 at 3.62 and 2 at 3.74 Å)", "K": "6 Cl at 2.93 to 3.42 Å [KCl₆ octahedron, uneven bonds, angles 75 to 113°]", "Sn": "5 Cl at 2.52 to 2.84 Å [SnCl₅ square pyramid]", "Cl1": "2 Sn at 2.71 Å (166° apart) and 2 Rb at 3.74 Å", "Cl2": "2 Sn at 2.84 Å (171° apart), 1 Rb at 3.41 Å and 1 K at 3.42 Å", "Cl3": "1 Sn at 2.83 Å and 4 K (2 at 2.93, 1 at 3.03 and 1 at 3.14 Å)", "Cl4": "1 Sn at 2.52 Å, 1 K at 3.18 Å and 2 Rb at 3.62 Å"}, "shortest_distances_of_other_pairs_Å": {"K–Sn": 3.69}, "lowest_mixture_of_other_formulas": [{"formula": "RbSn2Cl5", "space_group": "I4/mcm", "share_of_atoms": 0.667, "formation_energy_eV_per_atom": -1.53, "structure_is_by_analogy": true}, {"formula": "KCl", "space_group": "Fm-3m", "share_of_atoms": 0.333, "formation_energy_eV_per_atom": -2.288, "structure_is_from": "the Materials Project"}], "energy_above_that_mixture_meV_per_atom": 64}, "notes_on_the_results": {"notes": ["The crystal's relaxation moved far from the starting structure.", "Through its 5 Cl, Sn shares corners with 3 Sn (Sn–Cl–Sn 166 to 171°). That count leaves out Rb and K.", "No moments survive from a start with parallel spins.", "The band gap is direct, at the zone-boundary point k = (0.5, 0.5, 0.5). The valence bands are as high at the zone-boundary point k = (0.5, 0, 0.5), to within 0.01 eV. Here k is in the reciprocal axes of the conventional cell."], "on_the_method": {"known_error": "On compounds with a large volume per atom in our tests, it missed measured formation enthalpies by 0.06 eV per atom and volumes by 1.7% on average. Its competing phases and elements may have used any of our builds. Put on one zero, their energies agreed within 0.13 meV per atom in nine of ten, but about one magnetic run in fifty ended in another state."}}, "run_times": {"relaxation_and_ground_state": ["The learned potential PET-MAD, first guess at the structure, which DFT may not use (12 atoms): 19 s on 4 vCPUs (AMD EPYC).", "r²SCAN+rVV10 single point, 3 runs (12 atoms): from 18 s (24 k-points) to 50 s (100 k-points) on 4 vCPUs (Intel Xeon), summing to 1.8 min.", "r²SCAN+rVV10 relaxation (12 atoms, 25 k-points, 19 steps): 2.2 min on 4 vCPUs (Intel Xeon).", "r²SCAN+rVV10 single point with band energies (12 atoms, 25 k-points, bands at 49 k-points): 19 s on 16 vCPUs (Intel Xeon).", "r²SCAN+rVV10 single point with band energies, 2 runs (12 atoms, 25 k-points): 26 s (bands at 11 k-points) and 26 s (bands at 8 k-points) on 4 vCPUs (Intel Xeon).", "r²SCAN+rVV10+SOC single point with band energies, 2 runs (12 atoms, 24 k-points): 15 s (bands at 10 k-points) and 81 s (with a search for the band edges over many further k-points) on 16 vCPUs (Intel Xeon).", "Together these used 52 vCPU-minutes."]}}